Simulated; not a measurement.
{"formula": "Rb3Cu2ZnF9", "space_group": "P-3m1", "property": "band gap", "method": {"name": "HSE06, without phonons or spin–orbit coupling", "program": "dft", "known_error": "In our tests on 44 magnetic insulators of 3d metals, HSE06 missed the measured gap, mostly an edge of absorption, by 0.7 eV on average, and was usually too wide."}, "notes": ["HSE06's band edges were sought on its k-mesh, at points where the ground state's bands lie at or near their edges, and where its own levels pointed to a narrower gap. So a place that symmetry doesn't fix is usually taken from those bands, and is only rough.", "Excitations within a partly filled d shell can absorb light far below this gap.", "Coordinates of k are in the reciprocal axes of the conventional cell.", "The remaining notes are on the crystal's structure and ground state.", "Without a U, r²SCAN can turn an insulating oxide or halide with moments into a metal.", "r²SCAN can give a metal moments that are too large, or that the real one lacks, and can choose the wrong order."], "caution": "Some of these results are doubtful; see the notes after them.", "structure": {"cell": {"a": 5.778, "c": 7.074}, "sites": [["Rb", "1a", 0, 0, 0], ["Rb", "2d", "1/3", "2/3", 0.3347], ["Cu", "2d", "1/3", "2/3", 0.8365], ["Zn", "1b", 0, 0, 0.5], ["F", "3e", 0.5, 0, 0], ["F", "6i", 0.1667, 0.8333, 0.668]], "relaxed_in": "r²SCAN", "starting_structure": "a calculated one from the Alexandria database"}, "values": {"band_gap_eV": 3.22, "gap_type": "direct", "valence_top_at": "near k = (0.4, 0, 0)", "conduction_bottom_at": "near k = (0.4, 0, 0)", "least_direct_gap_eV": 3.22, "sizes_of_the_largest_moments_within_atomic_spheres_μB": {"Cu": 0.86}}, "ground_state": {"method": "r²SCAN", "program": "dft", "energy_above_hull_meV_per_atom": 32, "band_gap_eV": 0.0, "magnetic_order": "ferromagnetic", "kind_of_order_is_decided_in_this_method": false}, "notes_on_the_results": {"notes": ["Both edges belong to the minority spin.", "The valence bands are as high at a point near k = (0.2, 0, 0), to within 0.01 eV.", "HSE06's state is the lower of two that were found with the d or f orbitals filled differently, by 79 meV per atom.", "The structure was relaxed as a metal's, since r²SCAN leaves it no gap.", "The remaining notes are on the crystal's structure and ground state.", "The magnetic order is undecided, since the lowest states are too close to rank with confidence.", "The Cu ions lie on a symmetry axis and, by a rough count from the net moment, may have their d level partly filled, and no run started from a Jahn–Teller distortion that alternates from ion to ion. So r²SCAN could have missed a gap that needs such a distortion, or an order of the orbitals or charges."]}, "run_times": {"this_property": ["HSE06 single point with band energies (15 atoms, 100 k-points, bands at 7 k-points, spin-polarised): 2.6 min on 16 vCPUs (AMD EPYC).", "PBEsol+U single point, 6 runs (15 atoms, 18 k-points, spin-polarised): 9 to 17 s each on 4 vCPUs (Intel Xeon), summing to 91 s.", "PBEsol+U search for the lowest filling of the orbitals (15 atoms, 18 k-points, spin-polarised, light settings): 2.8 min on 4 vCPUs (Intel Xeon).", "HSE06 single point with band energies (15 atoms, 100 k-points, bands at 7 k-points, spin-polarised): 2.4 min on 16 vCPUs (Intel Xeon).", "Together these used 98 vCPU-minutes."]}}